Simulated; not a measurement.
{"formula": "NbI3", "space_group": "C2/c", "property": "electronic permittivity and Born charges", "method": {"name": "HSE06 perturbation theory, with the ions held, on the structure from r²SCAN+rVV10, in its magnetic order", "program": "dft", "known_error": "In our tests of HSE06 on 15 magnetic insulators, beside four in which it gave no value or didn't finish, the electronic permittivity was typically 6% from the measured one, and no crystal's mean error was much over 10%, except in two compounds of Eu, whose values were 20 and 51% too high, but no tested crystal was made of layers or chains or had a moment on a 4d or 5d metal."}, "notes": ["The indices and the reflectance, at normal incidence, hold well below the gap and above the vibrations, and the polarisability is by Clausius and Mossotti's relation. A single permittivity is a mean over directions, and the single index and the reflectance follow from the mean electronic permittivity. The principal indices are listed lowest first, and the birefringence is their spread.", "Tensors have x along a and y in the plane of a and b, and a Born tensor is that of the atom at its site's listed position, with a row for each direction of the field. An element's sites are numbered in the structure's order.", "The values leave out spin–orbit coupling.", "The remaining notes are on the crystal's structure and ground state.", "Without a U, the gap in r²SCAN+rVV10 of a compound with moments on an open d shell can be several times too narrow.", "r²SCAN+rVV10 can choose the wrong magnetic order, or give one to a crystal that really has none."], "caution": "Some of these results are doubtful; see the notes after them.", "values": {"electronic_permittivity": 6.29, "refractive_index": 2.51, "principal_refractive_indices": [2.231, 2.235, 2.982], "birefringence": 0.752, "reflectance_below_the_gap": 0.185, "electronic_polarisability_Å3_per_formula_unit": 22.1, "electronic_permittivity_tensor": [[4.98, 0, 0.17], [0, 4.99, 0], [0.17, 0, 8.89]], "born_charges_e": [{"site": "Nb", "mean": 2.79, "tensor": [[2.31, -0.36, 0.39], [-0.39, 2.38, 0.03], [0.48, 0.13, 3.66]]}, {"site": "I1", "mean": -0.94, "tensor": [[-0.22, 0, -0.04], [0, -1.36, 0], [-0.05, 0, -1.24]]}, {"site": "I2", "mean": -0.92, "tensor": [[-1.05, -0.51, -0.17], [-0.49, -0.51, -0.08], [-0.21, -0.09, -1.21]]}]}, "structure": {"cell": {"a": 12.505, "b": 7.192, "c": 6.467, "beta": 90.68}, "sites": [["Nb", "4a", 0, 0, 0], ["I", "4e", 0, 0.3251, 0.25], ["I", "8f", 0.1625, 0.162, 0.7477]], "relaxed_in": "r²SCAN+rVV10", "starting_structure": "a calculated one from the Materials Project"}, "ground_state": {"method": "r²SCAN+rVV10", "program": "dft", "energy_above_hull_meV_per_atom": 39, "magnetic_order": "antiferromagnetic"}, "notes_on_the_results": {"notes": ["Where the gap without exact exchange is narrow or closed, as it is here, HSE06's electronic permittivity can be far off.", "The structure's stability wasn't tested in HSE06. In r²SCAN+rVV10 a vibration at Γ is imaginary, at 100i cm⁻¹.", "The remaining notes are on the crystal's structure and ground state.", "The crystal's relaxation began in space group C2/m with 8 atoms in the primitive cell, and didn't keep that symmetry.", "Against the structure on which the magnetic orders were first compared, the lowest one's relaxation strains the crystal by up to 3.6%.", "The starting and relaxed structures are both distorted forms of one more symmetric crystal, but about different axes of it. The given structure, and any values by direction, are those of one domain of that distortion. A mixture of domains, or warmth, could average the distortion out."]}, "run_times": {"this_property": ["HSE06 single point (16 atoms, 18 k-points, spin-polarised): 85 s on 16 vCPUs (AMD EPYC).", "HSE06 DFPT permittivity and Born charges with their ground state (16 atoms, 18 k-points, further k-points of its own for the field's response, spin-polarised): 34 min on 32 vCPUs (AMD EPYC).", "Together these used 19 vCPU-hours."]}}